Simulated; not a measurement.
{"formula": "NiSb2Se4", "space_group": "C2/m", "property": "refractive index and optical absorption", "method": {"name": "r²SCAN+rVV10 by independent particles, moved to HSE06's gap, without excitons, local fields, phonons or spin–orbit coupling", "program": "dft", "known_error": "We have no test on magnets, and in our tests on 54 other crystals with direct gaps over 1.2 eV, it missed the refractive index measured below the gap by 3% on average."}, "notes": ["In a magnet one shift for all transitions is crude, and those within an ion's own shell, which colour many such crystals, are missing. Local fields would lower the index and the absorption most for light polarised perpendicular to its layers. In our tests on four layered semiconductors, that index less the one within the layers was 0.2 to 0.6 too high, so a large birefringence may be half the real one, and a small one many times too small or of the wrong sign. If p, d or f levels of Sb form a band edge, spin–orbit coupling mixes them, which can brighten a weak or forbidden transition, though not one that parity forbids, and can shrink the spread between polarisations.", "HSE06 can open a false gap in a magnetic chalcogenide, pnictide or intermetallic compound of V, Cr, Fe, Co or Ni that is really a metal, or make a real gap far too wide: in one of our tests three times the measured one.", "The onsets share the error of HSE06's gap. In our tests on 44 magnetic insulators of 3d metals, HSE06 missed the measured gap, mostly an edge of absorption, by 0.7 eV on average, and was usually too wide.", "The remaining notes are on the crystal's structure and ground state.", "Without a U, the gap in r²SCAN+rVV10 of a compound with moments on an open d shell can be several times too narrow.", "r²SCAN+rVV10 can choose the wrong magnetic order, or give one to a crystal that really has none."], "values": {"refractive_index_at_long_wavelengths": 3.8, "electronic_permittivity": 14.4, "refractive_index_at_589_nm": 4.53, "refractive_index_at_589_nm_by_polarisation": {"nearly perpendicular to the ab plane": 4.09, "at 4° from a": 4.58, "along b": 4.89}, "birefringence_at_long_wavelengths": 0.554, "birefringence_at_589_nm": 0.807, "abbe_number": null, "onset_of_direct_absorption_at_1_per_μm_eV": 1.44, "onset_above_band_gap_eV": 0.18, "onset_of_direct_absorption_at_10_per_μm_eV": 1.69, "direct_absorption_at_589_nm_per_μm": 27, "efficiency_of_an_ideal_solar_cell_0.5_μm_thick_by_direct_absorption_percent": 29.0}, "structure": {"cell": {"a": 12.533, "b": 3.896, "c": 15.464, "beta": 113.26}, "sites": [["Ni", "2a", 0, 0, 0], ["Ni", "2d", 0, 0.5, 0.5], ["Sb", "4i", 0.1486, 0, 0.3737], ["Sb", "4i", 0.2229, 0, 0.8664], ["Se", "4i", 0.1456, 0, 0.5433], ["Se", "4i", 0.1447, 0, 0.1638], ["Se", "4i", 0.3869, 0, 0.0368], ["Se", "4i", 0.486, 0, 0.3302]], "relaxed_in": "r²SCAN+rVV10", "starting_structure": "a guess, made by putting other elements into another crystal's structure, and relaxing or resizing it with learned potentials"}, "ground_state": {"method": "r²SCAN+rVV10", "program": "dft", "energy_above_hull_meV_per_atom": 18, "magnetic_order": "antiferromagnetic"}, "notes_on_the_results": {"notes": ["Every transition is moved up by 0.62 eV, which makes the least direct gap 1.31 eV, as in HSE06. The band gap in HSE06 is 1.26 eV, and without phonons nothing is absorbed between the two.", "The transition across r²SCAN+rVV10's least direct gap is weak: its Kane energy 2|p|²/m is 0.07 eV, as a mean over polarisations. The first transition at that point whose mean Kane energy is 1 eV or more lies 0.72 eV higher.", "Some polarisation reaches 1 per μm at 1.36 eV, and at 1.47 eV all of them do, a spread of 0.11 eV. The first polarisation lies along b and the last at 19° from c, 90° apart.", "Up to 8 eV, the mean ε₂, smoothed by 0.1 eV, has a peak of 20 at 3.4 eV.", "Light of 589 nm lies above the direct gap, so the index there is the real part of a complex one, which we haven't tested and which can change fast with the wavelength. The mean index doesn't rise from 656 nm to 486, where it is 4.67 and 4.47, so it has no Abbe number.", "Sunlight (AM1.5G) offers 37.3 mA/cm² above the band gap of 1.26 eV, of which a film 500 nm thick on a mirror, with no reflection at its front, absorbs 32.9 by direct transitions. With only the radiative loss of a perfect absorber with that gap, a film's efficiency would be 29.0%."]}, "run_times": {"this_property": ["HSE06 single point with band energies (28 atoms, 15 k-points, bands at 13 k-points, spin-polarised): 2.3 min on 32 vCPUs (AMD EPYC).", "r²SCAN+rVV10 single point with independent-particle optics (28 atoms, 60 k-points, 30-point k-mesh for the optics, 370 bands, k·p interpolation between the k-points, spin-polarised): 3.0 min on 16 vCPUs (AMD EPYC).", "r²SCAN+rVV10 single point with independent-particle optics (28 atoms, 60 k-points, 1 k-point for the optics, 62 empty bands, spin-polarised): 2.9 min on 16 vCPUs (AMD EPYC).", "Together these used 2.8 vCPU-hours."]}}